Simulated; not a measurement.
{"formula": "Ti8Sn2C3N3", "space_group": "P-3m1", "property": "Bader charges", "method": {"name": "r²SCAN, with Bader's analysis of the density", "program": "our DFT code", "known_error": "In our tests on over 100 crystals, our DFT code's and VASP's mean charges of an element differed by 0.01 e in the median, and by about 0.3 e at most, in perchlorates, where our DFT code's match a calculation with all the electrons."}, "notes": ["Sites are numbered by element in the order of the structure's list, and are given only where an element's atoms differ by 0.05 e or more.", "A Bader charge is not an oxidation state: in a salt it's usually smaller, and in an alloy it also counts how the atoms share the space.", "Our own script averages the atoms' charges, and gives any maximum of the density on a bond between two like atoms of a non-metal or metalloid to those atoms.", "Electrons between the atoms, as in an electride, count as an atom's unless the density has a maximum there.", "The values leave out spin–orbit coupling."], "values": {"mean_charges_e": {"Ti": 1.63, "Sn": -0.88, "C": -1.9, "N": -1.87}, "charges_of_unlike_sites_e": {"Ti1": 1.51, "Ti2": 1.44, "Ti3": 1.76, "Ti4": 1.82, "N1": -1.81, "N2": -1.89}, "mean_basin_volumes_Å3": {"Ti": 8.8, "Sn": 24.7, "C": 12.8, "N": 11.8}}, "structure": {"cell": {"a": 3.082, "c": 23.589}, "sites": [["Ti", "2c", 0, 0, 0.1526], ["Ti", "2c", 0, 0, 0.3507], ["Ti", "2d", "1/3", "2/3", 0.0508], ["Ti", "2d", "1/3", "2/3", 0.4476], ["Sn", "2d", "1/3", "2/3", 0.2518], ["C", "1a", 0, 0, 0], ["C", "2d", "1/3", "2/3", 0.8925], ["N", "1b", 0, 0, 0.5], ["N", "2d", "1/3", "2/3", 0.6023]], "relaxed_in": "r²SCAN", "starting_structure": "a calculated one from the Open Quantum Materials Database"}, "ground_state": {"method": "r²SCAN", "program": "our DFT code", "energy_above_hull_meV_per_atom": 39, "magnetic_order": "none"}, "run_times": {"this_property": ["Our DFT code, r²SCAN single point with Bader charges (16 atoms, 576 k-points): 12 s on 16 vCPUs (AMD EPYC)."]}}